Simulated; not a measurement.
{"formula": "CuSbOSe", "space_group": "Aem2", "property": "surface energy and band edges", "of": {"face": "(0 1 1)", "terminations": ["half a plane of Se, with CuO at 0.13 Å beneath it as cut", "half a plane of Se, with Sb at 1.49 Å beneath it as cut"]}, "method": {"name": "r²SCAN on a slab", "program": "dft"}, "notes": ["The cut leaves half of one plane on each side, and a face that ends in a whole plane can have very different values.", "The slab's two sides differ, so its energy and stress are their means, and any pair of numbers is in the order of the terminations.", "The slab is bare and stoichiometric. A learned potential (PET-OMat) chose its cut.", "The values leave out spin–orbit coupling.", "The remaining notes are on the crystal's structure and ground state.", "r²SCAN puts Cu's and Ag's filled d levels too high, so such a compound's gap is typically 0.6 to 1.1 eV too narrow, and can close."], "caution": "Some of these results are doubtful; see the notes after them.", "structure": {"cell": {"a": 8.858, "b": 5.559, "c": 5.834}, "sites": [["Cu", "4a", 0, 0, 0], ["Sb", "4c", 0.3662, 0.25, 0.1527], ["O", "4b", 0.5, 0, 0.5019], ["Se", "4c", 0.1693, 0.25, 0.7833]], "relaxed_in": "r²SCAN", "starting_structure": "a calculated one from the Open Quantum Materials Database", "slab": {"atoms": 80, "thickness_A": 20.1, "surface_cell": {"a": 8.06, "b": 8.86, "gamma": 90.0}}}, "values": {"mean_surface_energy_J_per_m2": null, "ionisation_energy_eV": null, "electron_affinity_eV": null}, "ground_state": {"method": "r²SCAN", "program": "dft", "energy_above_hull_meV_per_atom": 73, "magnetic_order": "none"}, "notes_on_the_results": {"notes": ["As cut, the slab has an electric field inside, from a polar cut or from charge that passes between its sides, and it wasn't relaxed. Another termination of this face needn't have one. Such a field tilts a slab's levels, and makes its energy depend on its thickness. So its figures are unreliable, and none is given as a value.", "The cut breaks 8.4 Cu–Se (2.40 to 2.63 Å), 2.8 Sb–O (2.03 Å) and 1.4 Sb–Se (2.77 Å) bonds per nm², besides 5.6 Cu–Cu (2.78 to 2.92 Å), 5.6 Sb–Se (3.37 Å) and 2.8 Sb–O (2.74 Å) contacts, for the two new faces together."], "on_the_method": {"known_error": "None applies, since it gives no value."}}, "run_times": {"this_property": ["The learned potential PET-OMat, first guess at the structure, which DFT may not use (8 atoms): 11 s on 4 vCPUs (AMD EPYC).", "The learned potential PET-OMat, screening and relaxations of candidate slabs, 6 runs (at most 128 atoms): from 76 s (1 face) to 6.5 min (12 faces) on 16 vCPUs, summing to 17 min.", "r²SCAN single point, 26 runs: from 18 s (16 atoms, 144 k-points) to 8.9 min (80 atoms, 42 k-points, cell with vacuum) on 16 vCPUs, summing to 53 min.", "r²SCAN single point, 8 runs: from 20 s (8 atoms, 225 k-points) to 68 s (16 atoms, 120 k-points) on 4 vCPUs (Intel Xeon), summing to 4.5 min.", "r²SCAN relaxation in a fixed cell, 2 runs (12 k-points, cell with vacuum): 47 s (40 atoms, 9 steps) and 1.9 min (64 atoms, 7 steps) on 16 vCPUs.", "r²SCAN single point with band energies (64 atoms, 15 k-points, bands at 18 k-points, cell with vacuum): 2.2 min on 16 vCPUs (AMD EPYC).", "r²SCAN single point with band energies, 2 runs (8 atoms, bands at 1 k-point): 11 s (128 k-points) and 12 s (147 k-points) on 4 vCPUs (Intel Xeon).", "HSE06 single point with band energies (8 atoms, 147 k-points, bands at 4 k-points): 53 s on 16 vCPUs (AMD EPYC).", "HSE06 single point (40 atoms, 6 k-points, cell with vacuum): 94 s on 16 vCPUs (AMD EPYC).", "Together these used 21 vCPU-hours.", "These runs were for 9 cuts of its faces together."]}}